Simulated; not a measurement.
{"formula": "TlS", "space_group": "R-3m", "property": "Bader charges", "method": {"name": "r²SCAN+rVV10, with Bader's analysis of the density", "program": "our DFT code", "known_error": "In our tests on over 100 crystals, our DFT code's and VASP's mean charges of an element differed by 0.01 e in the median, and by about 0.3 e at most, in perchlorates, where our DFT code's match a calculation with all the electrons."}, "notes": ["Sites are numbered by element in the order of the structure's list, and are given only where an element's atoms differ by 0.05 e or more.", "A Bader charge is not an oxidation state: in a salt it's usually smaller, and in an alloy it also counts how the atoms share the space.", "Our own script averages the atoms' charges, and gives any maximum of the density on a bond between two like atoms of a non-metal or metalloid to those atoms.", "Electrons between the atoms, as in an electride, count as an atom's unless the density has a maximum there.", "The values leave out spin–orbit coupling."], "structure": {"cell": {"a": 3.974, "c": 21.677}, "sites": [["Tl", "3a", 0, 0, 0], ["Tl", "3b", 0, 0, 0.5], ["S", "6c", 0, 0, 0.2359]], "relaxed_in": "r²SCAN+rVV10", "starting_structure": "a calculated one from the Materials Project"}, "values": {"mean_charges_e": {"Tl": 0.81, "S": -0.81}, "charges_of_unlike_sites_e": {"Tl1": 0.61, "Tl2": 1.0}, "mean_basin_volumes_Å3": {"Tl": 23.9, "S": 25.5}}, "ground_state": {"method": "r²SCAN+rVV10", "program": "our DFT code", "energy_above_hull_meV_per_atom": 3, "magnetic_order": "none"}, "run_times": {"this_property": ["Our DFT code, r²SCAN+rVV10 single point with Bader charges (4 atoms, 2,646 k-points): 16 s on 4 vCPUs (AMD EPYC)."]}}